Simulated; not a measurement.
{"formula": "LuBiO4", "space_group": "P2_1/c", "property": "band gap under pressure", "method": {"name": "r²SCAN, from cells of slightly less and more volume with the shape and atoms relaxed, at 0 K", "program": "dft", "known_error": "In our tests of r²SCAN on nine mostly stiff crystals without moments, the gap's dE/d ln V was on average 1.0 eV from the measured one and its dE/dP 7 meV per GPa, though a soft crystal's error per GPa can be many times that."}, "notes": ["The slopes leave out spin–orbit coupling, which can change them.", "The remaining notes are on the crystal's structure and ground state.", "The gap in r²SCAN is typically 20 to 30% too narrow, by our tests."], "caution": "Some of these results are doubtful; see the notes after them.", "structure": {"cell": {"a": 7.676, "b": 5.371, "c": 7.655, "beta": 96.28}, "sites": [["Lu", "4e", 0.1364, 0.2327, 0.3794], ["Bi", "4e", 0.338, 0.7309, 0.1768], ["O", "4e", 0.1036, 0.5154, 0.1702], ["O", "4e", 0.1672, 0.0179, 0.108], ["O", "4e", 0.3272, 0.5855, 0.9235], ["O", "4e", 0.4165, 0.0971, 0.8222]], "relaxed_in": "r²SCAN", "starting_structure": "a guess, made by putting other elements into another crystal's structure, and relaxing or resizing it with learned potentials"}, "values": {"gap_slope_with_pressure_meV_per_GPa": null, "gap_slope_with_log_volume_eV": null, "least_direct_gap_slope_with_log_volume_eV": 0.54, "hydrostatic_bulk_modulus_GPa": 95.4}, "ground_state": {"method": "r²SCAN", "program": "dft", "energy_above_hull_meV_per_atom": 0, "band_gap_eV": 1.16, "band_gap_with_spin_orbit_eV": 1.12, "magnetic_order": "none"}, "notes_on_the_results": {"notes": ["With 2% less and more volume (steps of 0.02 in ln V), and the shape and atoms relaxed, the pressure changes by +2.19 and −1.63 GPa, which is a bulk modulus of 95.4 GPa. Each 1% of volume changes a by 0.45%, b by 0.26% and c by 0.34%, and the angles too.", "The r²SCAN gap changes by +1 meV when squeezed and by +8 meV when stretched. Those make no single slope. The squeezed side alone gives a dE/d ln V of −0.05 eV and the stretched side 0.40, and neither counts as a result.", "The least direct gap changes by −9 meV when squeezed and by +13 meV when stretched, so its dE/d ln V is 0.54 eV and its dE/dP is −5.6 meV per GPa.", "In this method a strain lowers the structure's energy, so it is mechanically unstable, and these results are for it with its symmetry kept.", "A slope of under 1 eV in the volume is within the method's error, so even its sign is unsure."]}, "run_times": {"this_property": ["r²SCAN relaxation in a fixed cell, 9 runs (24 atoms, 120 k-points): from 24 s (5 steps) to 46 s (6 steps) on 16 vCPUs, summing to 4.9 min.", "r²SCAN single point with band energies, 3 runs (24 atoms, 32 k-points): from 10 s (bands at 58 k-points) to 13 s (bands at 60 k-points) on 16 vCPUs (AMD EPYC), summing to 35 s.", "Together these used 87 vCPU-minutes."]}}